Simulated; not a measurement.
{"series": "Ti(CH3)Cp2* → TiCp2* + CH3* (Cp is cyclopentadienyl, C5H5), on the clean faces of conductors", "what_changes": "the face", "about": "These values are gathered from the members' own records, and the series may have further members that aren't given here. A pair of members is compared in the methods that have both. The methods disagree on it if two put it in opposite orders, each by more than any stated margin, and it's otherwise too close to tell if one is within that margin. Signs are counted likewise. A percentage is null where the mean size is within the margin. Agreement between methods doesn't show that they're right.", "quantities": [{"quantity": "the reaction's energy, in eV", "methods_and_checks": ["Plane-wave PAW DFT. rev-vdW-DF2 made the structures and vibrations, from starts that learned potentials proposed, and r²SCAN+rVV10, optB88-vdW and RPBE are single points on those structures. optB88-vdW is close kin to rev-vdW-DF2, so their agreement shows little, and RPBE has no dispersion, so it binds large fragments too weakly. A star marks what is adsorbed. Each fragment is alone in its cell on a clean face, where a film that grows is crowded and rough. Energies are electronic, with no zero-point energy unless they say so. Against 9 binding energies of H, O and small molecules on Ru, Rh and Ir, derived from measurements, the mean absolute error was 0.33 eV (29% of the mean size) in rev-vdW-DF2, 0.49 (43%) in r²SCAN+rVV10, 0.33 (29%) in optB88-vdW and 0.29 (25%) in RPBE. In rev-vdW-DF2, all of them were too strong. RPBE's error is mostly that of NH₃ and two alkanes, which it binds too weakly or not at all. In rev-vdW-DF2, 7 differences between them of over 0.2 eV (0.61 on average) were 25% off, and 100% had the right sign. So rev-vdW-DF2 missed our pass mark (0.2 eV and 25%, with differences under 50% off and 85% right in sign). Trends between faces are barely tested. No measured case had a halogen, a precursor or a large ligand, or was on Mo or a compound. In all 26 whole reactions that were checked against tabulated enthalpies (of metal halides, carbonyls and RuO₄), all four methods put the way from the gaseous precursor to the film too far uphill, by a mean 1.6 to 1.9 eV a molecule (47% to 57% of the mean size). Their spread doesn't show this error, and how it's shared among the steps is unknown."], "members": [{"member": "Al₃Ti(110)", "rev-vdW-DF2": 0.22, "r²SCAN+rVV10": 0.21, "optB88-vdW": 0.24, "RPBE": 0.15}, {"member": "C49-TiSi₂(021)", "note": "TiCp2* moves an atom of the slab by 1.41 Å, so it doesn't simply lie on the face as that was cut.", "rev-vdW-DF2": -1.31, "r²SCAN+rVV10": -1.25, "optB88-vdW": -1.26, "RPBE": -0.68}, {"member": "C54-TiSi₂(111)", "rev-vdW-DF2": -0.18, "r²SCAN+rVV10": -0.33, "optB88-vdW": -0.1, "RPBE": -0.3}, {"member": "C54-TiSi₂(131)", "note": "Ti(CH3)Cp2* has a ring that lies on the slab, and holds its Ti by only one carbon, so it's well on the way to splitting. TiCp2* has a ring that lies on the slab, and holds its Ti by only one carbon, so it's well on the way to splitting.", "rev-vdW-DF2": -0.69, "r²SCAN+rVV10": -0.73, "optB88-vdW": -0.64, "RPBE": -0.65}, {"member": "TiN(100)", "rev-vdW-DF2": 0.78, "r²SCAN+rVV10": 0.7, "optB88-vdW": 0.75, "RPBE": 0.32}, {"member": "TiSi(210)", "note": "TiCp2* moves an atom of the slab by 0.76 Å, so it doesn't simply lie on the face as that was cut.", "rev-vdW-DF2": -0.04, "r²SCAN+rVV10": -0.03, "optB88-vdW": 0.12, "RPBE": 0.35}, {"member": "Ti₅Si₃(0001)", "note": "Ti(CH3)Cp2* has no spin in r²SCAN+rVV10, which would make the slab a stronger magnet. Its energy includes rev-vdW-DF2's change with spin less the clean slab's, of -0.02 eV. Ti(CH3)Cp2* had the program's warning on its electronic state: unconfirmed state. Ti(CH3)Cp2* has a ring that lies on the slab, and holds its Ti by only one carbon, so it's well on the way to splitting. TiCp2* has no spin in r²SCAN+rVV10, which would make the slab a stronger magnet. Its energy includes rev-vdW-DF2's change with spin less the clean slab's, of -0.03 eV. TiCp2* had the program's warning on its electronic state: unconfirmed state. CH3* has no spin in r²SCAN+rVV10, which would make the slab a stronger magnet. Its energy includes rev-vdW-DF2's change with spin less the clean slab's, of -0.03 eV. CH3* had the program's warning on its electronic state: unconfirmed state.", "rev-vdW-DF2": -0.87, "r²SCAN+rVV10": -0.93, "optB88-vdW": -0.86, "RPBE": -0.85}], "agreement": {"margin": 0.05, "all methods but RPBE": {"on_each_member's_sign": {"agree": 6, "disagree": 0, "too_close_to_tell": 1}, "on_each_pair's_order": {"agree": 21, "disagree": 0}}, "all methods": {"on_each_member's_sign": {"agree": 6, "disagree": 0, "too_close_to_tell": 1}, "on_each_pair's_order": {"agree": 17, "disagree": 2, "too_close_to_tell": 2}}, "r²SCAN+rVV10 against rev-vdW-DF2": {"on_each_member's_sign": {"agree": 6, "disagree": 0, "too_close_to_tell": 1}, "on_each_pair's_order": {"agree": 21, "disagree": 0}, "mean_difference": -0.0386, "mean_absolute_difference_as_percent_of_the_mean_size": 10.0, "mean_absolute_difference_in_changes_between_members_as_percent_of_their_mean_size": 9.5}, "optB88-vdW against rev-vdW-DF2": {"on_each_member's_sign": {"agree": 6, "disagree": 0, "too_close_to_tell": 1}, "on_each_pair's_order": {"agree": 21, "disagree": 0}, "mean_difference": 0.0486, "mean_absolute_difference_as_percent_of_the_mean_size": 9.8, "mean_absolute_difference_in_changes_between_members_as_percent_of_their_mean_size": 8.1}, "RPBE against rev-vdW-DF2": {"on_each_member's_sign": {"agree": 6, "disagree": 0, "too_close_to_tell": 1}, "on_each_pair's_order": {"agree": 17, "disagree": 2, "too_close_to_tell": 2}, "mean_difference": 0.0614, "mean_absolute_difference_as_percent_of_the_mean_size": 42.3, "mean_absolute_difference_in_changes_between_members_as_percent_of_their_mean_size": 48.4}}}, {"quantity": "the barrier, as the rise from the reactants to the highest of them, the top and the products, in eV", "methods_and_checks": ["Plane-wave PAW DFT. rev-vdW-DF2 made the structures and vibrations, from starts that learned potentials proposed, and r²SCAN+rVV10, optB88-vdW and RPBE are single points on those structures. optB88-vdW is close kin to rev-vdW-DF2, so their agreement shows little, and RPBE has no dispersion, so it binds large fragments too weakly. A star marks what is adsorbed. Each fragment is alone in its cell on a clean face, where a film that grows is crowded and rough. Energies are electronic, with no zero-point energy unless they say so. Against 15 barriers of small molecules on Ru, Rh, Ir and NiAl, derived from measurements (three are those of functionals that match molecular beams, one of them RPBE), the mean absolute error was 0.41 eV (46% of the mean size) in rev-vdW-DF2, 0.50 (55%) in r²SCAN+rVV10, 0.35 (39%) in optB88-vdW and 0.16 (18%) in RPBE. On average rev-vdW-DF2 put the 7 from the gas 0.56 eV (77%) too low, the 5 splittings on the surface 0.29 eV (31%) too low and the 3 recombinations 0.28 eV (22%) too high. In rev-vdW-DF2, 29 differences between them of over 0.2 eV (0.87 on average) were 58% off, and 86% had the right sign. So rev-vdW-DF2 missed our pass mark (0.2 eV and 25%, with differences under 50% off and 85% right in sign). RPBE met it. Trends between faces are barely tested. No measured case had a halogen, a precursor or a large ligand, or was on Mo or a silicide. In all 26 whole reactions that were checked against tabulated enthalpies (of metal halides, carbonyls and RuO₄), all four methods put the way from the gaseous precursor to the film too far uphill, by a mean 1.6 to 1.9 eV a molecule (47% to 57% of the mean size). Their spread doesn't show this error, and how it's shared among the steps is unknown."]}]}